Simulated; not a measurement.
{"title": "Selective deposition: binding and first reactions of Cu(dmap)₂ [bis(1-dimethylamino-2-propoxo)copper] on amorphous Si₃N₄ with 4.3 NH₂ and 4.3 NH per nm²", "notation": "A star marks what is bound to the surface. dmap is 1-dimethylamino-2-propoxo.", "series": [{"series": "Selective deposition: Cu(dmap)₂ [bis(1-dimethylamino-2-propoxo)copper] on each surface", "what_changes": "the surface"}, {"series": "Selective deposition: each precursor on amorphous Si₃N₄ with 4.3 NH₂ and 4.3 NH per nm²", "what_changes": "the precursor"}], "method": {"slab": "The slab was cut from a glass that learned NEP potentials quenched from the melt, and that r²SCAN+rVV10 relaxed to zero stress. Its lower part is held, and the cut bonds there are capped with H. The learned PET-MAD-S 1.6 annealed both the glass and the slab's top, and r²SCAN+rVV10 then chose among several forms. The cell holds 2 copies of that patch, and the counts and areas in its description are for one. For this record DFT relaxed all but the 78 held atoms of the slab's 210 (Si₆₂N₉₂H₅₆), in a periodic cell of 14.85 by 15.68 Å at 91° (2.33 nm²) that is 32.5 Å high.", "dft": "Plane-wave PAW DFT, with a cutoff of 540 eV (around which the plane waves fade out), the Γ point alone, Gaussian smearing of 0.01 eV and a dipole correction. Each gas is one molecule in a box, at the same cutoff. Structures were converged on r²SCAN+rVV10's own forces, to 0.03 eV/Å unless a doubt says otherwise, by our optimiser, in which a learned potential only chooses the next point. Each energy is then a single point with a search for lower electronic states, magnetic ones included. The values in HSE06-D3(BJ), optB88-vdW, rev-vdW-DF2 and ωB97M-V are such single points on r²SCAN+rVV10's structures, and not those methods' own minima or saddles.", "search_for_poses": "Poses of the whole molecule were proposed by the learned potential PET-MAD-S 1.6.0 and another learned potential, from 240 starts and by brief heating. DFT relaxed 6 of the lowest. The bound state is the lowest that stayed whole, of those and of the reactions' own starts, and a lower one may exist.", "search_for_reactions": "The sorts of reaction were chosen by rule, from the molecule's groups and the face's sites. Each was searched with the potential PET-MAD (PET-MAD-S 1.6, learned from r²SCAN without spin), with D3(BJ) added, from many docked starts at a few sites of each kind and from the lowest poses, by climbing from half-made bonds and by driving them. A second search with a learned potential proposed further paths. DFT followed the likeliest paths of the likeliest sorts, going by their tops and by how firmly their products are held. A product is its own path's, and a lower one may lie at another site. A saddle has a negative curvature in DFT, and was followed down on both sides. No barrier was searched for between the gas, the bound state and a path's own start. A lower path, or another reaction altogether, may exist.", "warnings": "The optimiser's points go through the program's interface for dynamics, which can warn of a trajectory's energy whenever the search jumps to an unrelated structure. A real change of electronic state at a given structure shows against its single point, and is then listed as a doubt.", "states": "All of these are r²SCAN+rVV10's, unless a key names another method. An atom's number is its place in the cell, and a bonded neighbour is any atom within about 1.3 times the sum of the covalent radii, which at a saddle can be a mere contact. Energies count from the surface before the step, with any arriving gas far away. An imaginary wavenumber is from DFT's curvature along a direction that the optimiser's model gave, so its size is a lower limit. Atoms' moments are Hirshfeld's. A slab's gap and edges are those of the whole thin slab at its k-points, surface states and underside included, so they aren't the material's own. Where a molecule has no bound empty level, its LUMO is a state of its box. The dipole is the whole cell's, and is positive where its positive end is on top. Lists of vibrations hold the other atoms still, and so can give a smaller imaginary one. Positions are those of the molecule and the atoms that hold it, with the vacuum along +z."}, "known_errors": ["This method's transition states missed our check against measurements: r²SCAN+rVV10 put 18 of 19, mostly of small molecules on silicon and metals, lower against the gas than experiments do, and was off by 0.38 eV on average (76% of their mean size, or 3.7 decades in a rate at 250 °C), and rev-vdW-DF2 by 0.30 eV (59%). A second check judged r²SCAN+rVV10's mean errors by pass marks that we fixed beforehand. Its measurements are mostly of small molecules, and its desorptions mostly of weakly bound ones, near 200 K. The 55 free-energy barriers to desorption from metals were 22% off, mostly too high, which passes, but is no better than guessing one value for all (rev-vdW-DF2 was 30% off, mostly too low, and misses). Without Au and Ag r²SCAN+rVV10's error is 32%, which would miss. The 31 on bare oxides and graphite were 18% off, which passes (rev-vdW-DF2 was 29% off, and misses). The 20 prefactors of desorption were 1.5 decades off, mostly too high, which only just passes, but is no better than guessing one value for all. The 16 free-energy barriers to a first reaction on metals were 26% off, mostly too low, which misses (rev-vdW-DF2 was 26% off, mostly too low, and misses). The 14 free-energy barriers to a layer's decomposition on metals were 51% off, mostly too high, which misses, and is no better than guessing one value for all (rev-vdW-DF2 was 50% off, and misses). The worst was four times too high, in a perfect layer that left its fragments no free site, and 3 more layers gave no value. The 10 chances that a precursor reacts at a collision were 4.2 decades off, too high in 8, which misses, and is no better than guessing one value for all (rev-vdW-DF2 was 4.0 decades off, too high in 8, and misses). About half of those references are our estimates from the dose that saturates a face, whereas the calculation is for its best site. The 12 chances that H₂ or CH₄ reacts at a collision with a metal were 1.6 decades off, too high in 12, which passes (rev-vdW-DF2 was 1.0 decades off, too high in 10, and passes). The 43 full layers' densities were 27% off, which misses. On metals the outcome was right for 42 of 43 molecules that react on heating, and 18 of 27 that leave whole, which misses. Another 5 of its slowest cases hadn't ended. No rate was checked for a precursor of Mo, Ru or Hf, on a native oxide, or for any precursor on a layer.", "In r²SCAN+rVV10, 39 bound states moved by 0.02 eV on average (1% of the binding), and by 0.2 eV at most. The tops of 34 fastest reactions moved by 0.11 eV (11% of the barrier): four were lower by 0.1 to 0.5 eV, and three were higher, the worst by 0.8 and 1.2 eV. Once a slower reaction's top fell by 0.5 eV, which made it the fastest. Both searches share their potentials and their rules for sites, so they can miss the same path.", "Outside the rates, energies are electronic ones, extrapolated to no smearing, with no zero-point, thermal or entropy terms and no spin–orbit coupling. They hold for this slab and coverage, and the slab's size wasn't varied for this case.", "The face is one ideal slab, without steps, defects or impurities other than any that its description names, and it carries one such molecule in each cell.", "These are calculated steps on ideal slabs, and no forecast of whether or where a film grows, even where the methods agree. A rule that we built on such steps called 22 of 50 published cases of selective deposition rightly (44%), where always saying “no selectivity” gets 25.", "The Si₃N₄ slab isn't in its lowest form. The values here count from the slab as it was prepared, unless they say otherwise."], "doubts": ["This is one patch of 1.2 nm² of one glass, whose sites differ from each other and from other patches'. Its top has tetrahedra that share an edge, which may be unusually reactive."], "binding": {"value": {"quantity": "adsorption energy, which is negative where it binds. With its sign turned it's the barrier to desorption, if none lies in the way of adsorption", "eV": {"r²SCAN+rVV10": -1.33, "HSE06-D3(BJ)": -1.47, "optB88-vdW": -1.48, "rev-vdW-DF2": -1.16, "ωB97M-V": -1.44}, "agreement": "The slab's 5 methods with dispersion agree on the sign, and span 0.32 eV, or 24% of r²SCAN+rVV10's value."}, "relaxed_poses_above_the_lowest_in_r²SCAN+rVV10_eV": "0.00, 0.02, 0.10, 0.23, 0.25, 0.27. These are the relaxations' own energies, before any search for a lower magnetic state.", "held_by": "2 hydrogen bonds between its O and the face's H", "shortest_distances_Å": {"its O to the face's H": 1.89}, "states": {"the surface alone": {"bonded_neighbours_Å": {"H179": "N143 1.01", "H209": "N206 1.01"}, "bader_charges_e": {"H179": 0.37, "H209": 0.38}, "gap_eV": {"r²SCAN+rVV10": 3.77, "HSE06-D3(BJ)": 4.4}, "band_edges_from_the_vacuum_eV": {"r²SCAN+rVV10": {"highest_filled": -4.53, "lowest_empty": -0.76}, "HSE06-D3(BJ)": {"highest_filled": -5.15, "lowest_empty": -0.75}}, "dipole_e_Å": 0.96}, "the free molecule": {"bonded_neighbours_Å": {"Cu211": "O212 1.87, O231 1.87, N235 2.05, N216 2.05", "O212": "C213 1.39, Cu211 1.87"}, "bader_charges_e": {"Cu211": 1.05, "O212": -1.16}, "moments_muB": {"molecule": 1.0, "Cu211": 0.59}, "homo_lumo_gap_eV": {"r²SCAN+rVV10": 1.77, "HSE06-D3(BJ)": 3.87}}, "the bound molecule": {"bonded_neighbours_Å": {"H179": "N143 1.02", "H209": "N206 1.02", "Cu211": "O212 1.87, O231 1.89, N216 2.05, N235 2.06", "O212": "C213 1.40, Cu211 1.87"}, "bader_charges_e": {"H179": 0.43, "H209": 0.47, "Cu211": 1.07, "O212": -1.16, "sum over the atoms from the gas": 0.0}, "moments_muB": {"cell": 1.0, "Cu211": 0.6}, "gap_eV": {"r²SCAN+rVV10": 1.78, "HSE06-D3(BJ)": 3.83}, "dipole_e_Å": 1.01}}, "vibrations": {"method": "r²SCAN+rVV10, harmonic, with imaginary wavenumbers written as negative", "moving_atoms": "C10H26CuN2O2", "zero_point_energy_less_the_reactants_eV": 0.04, "wavenumbers_per_cm": [3253, 3173, 3133, 3132, 3129, 3128, 3108, 3096, 3084, 3084, 3081, 3080, 3078, 3073, 3047, 3046, 3006, 3001, 2975, 2971, 2967, 2955, 2955, 2942, 2885, 2859, 1504, 1501, 1495, 1494, 1488, 1486, 1485, 1481, 1479, 1472, 1471, 1469, 1467, 1462, 1453, 1446, 1431, 1422, 1390, 1382, 1378, 1377, 1370, 1357, 1336, 1328, 1293, 1292, 1274, 1274, 1259, 1210, 1209, 1198, 1194, 1153, 1148, 1122, 1115, 1104, 1101, 1096, 1095, 1079, 1044, 1039, 1023, 1022, 956, 954, 922, 916, 865, 862, 847, 844, 765, 741, 626, 591, 538, 532, 498, 495, 483, 463, 416, 412, 394, 369, 322, 313, 295, 287, 272, 257, 250, 243, 234, 233, 228, 207, 188, 177, 168, 155, 149, 143, 100, 89, 70, 63, 51, 43, 35, 31, 22]}, "positions_Å": "N143 9.03 6.61 13.85; H179 9.60 6.19 14.58; N206 6.66 9.66 14.91; H209 7.30 9.37 15.65; Cu211 9.13 7.10 16.80; O212 8.40 8.80 17.07; C213 9.37 9.81 17.03; C214 8.90 11.03 17.82; C215 10.67 9.26 17.61; N216 10.98 7.97 16.96; C217 11.56 8.18 15.63; C218 11.89 7.16 17.77; H219 9.55 10.13 15.99; H220 8.71 10.76 18.86; H221 9.64 11.84 17.79; H222 7.97 11.40 17.39; H223 10.51 9.06 18.68; H224 11.51 9.96 17.50; H225 12.52 8.70 15.71; H226 10.88 8.79 15.03; H227 11.72 7.21 15.14; H228 11.45 6.99 18.75; H229 12.03 6.20 17.27; H230 12.86 7.66 17.89; O231 9.88 5.42 16.38; C232 8.92 4.41 16.30; C233 9.54 3.05 16.59; C234 7.79 4.71 17.28; N235 7.35 6.11 17.10; C236 6.67 6.63 18.29; C237 6.46 6.25 15.93; H238 8.48 4.36 15.28; H239 10.31 2.83 15.85; H240 8.81 2.24 16.58; H241 10.01 3.07 17.58; H242 6.93 4.02 17.17; H243 8.18 4.62 18.29; H244 6.44 7.68 18.14; H245 5.75 6.06 18.49; H246 7.33 6.54 19.15; H247 6.25 7.31 15.77; H248 6.95 5.87 15.05; H249 5.52 5.70 16.11"}, "reactions": [{"sort": "exchange of its dmap with the face's N–H", "equation": "N–H* + Cu(dmap)₂ → N–Cu(dmap)* + Hdmap", "reacting_bonds": {"where_the_path's_search_began": "at an NH₂ bonded to one Si, with that group's own hydrogen", "bonds_to_form": ["H203–O231", "Cu211–N199"], "bonds_to_break": ["N199–H203"], "bonds_free_to_break_or_stay": ["Cu211–O231", "Cu211–N235"]}, "outcome": "One saddle was found on the path.", "values": [{"quantity": "barrier, from the bound molecule to the highest saddle", "eV": {"r²SCAN+rVV10": 0.75, "HSE06-D3(BJ)": 0.73, "optB88-vdW": 0.74, "rev-vdW-DF2": 0.77, "ωB97M-V": 0.73}, "agreement": "The slab's 5 methods with dispersion span 0.04 eV, or 5% of r²SCAN+rVV10's value."}, {"quantity": "energy of the highest saddle, from the reactants apart", "eV": {"r²SCAN+rVV10": -0.57, "HSE06-D3(BJ)": -0.74, "optB88-vdW": -0.74, "rev-vdW-DF2": -0.39, "ωB97M-V": -0.71}, "agreement": "The slab's 5 methods with dispersion agree on the sign, and span 0.35 eV, or 61% of r²SCAN+rVV10's value."}, {"quantity": "reaction energy with all the products on the surface, from the reactants apart", "eV": {"r²SCAN+rVV10": -0.83, "HSE06-D3(BJ)": -1.04, "optB88-vdW": -1.03, "rev-vdW-DF2": -0.67, "ωB97M-V": -1.02}, "agreement": "The slab's 5 methods with dispersion agree on the sign, and span 0.37 eV, or 45% of r²SCAN+rVV10's value."}, {"quantity": "reaction energy with the by-product in the gas, from the reactants apart", "eV": {"r²SCAN+rVV10": 0.23, "HSE06-D3(BJ)": -0.08, "optB88-vdW": 0.16, "rev-vdW-DF2": 0.26, "ωB97M-V": 0.08}, "agreement": "The slab's 5 methods with dispersion disagree on the sign, and span 0.34 eV, or 148% of r²SCAN+rVV10's value."}, {"quantity": "desorption energy of the by-product, which includes the surface's relaxation afterwards, with no barrier searched for", "eV": {"r²SCAN+rVV10": 1.06, "HSE06-D3(BJ)": 0.96, "optB88-vdW": 1.2, "rev-vdW-DF2": 0.93, "ωB97M-V": 1.1}, "agreement": "The slab's 5 methods with dispersion agree on the sign, and span 0.27 eV, or 25% of r²SCAN+rVV10's value."}], "states": [{"state": "the path's start", "is": "a minimum", "energy_eV": -1.17, "lengths_Å": {"H203–O231": 1.91, "Cu211–N199": 2.89, "N199–H203": 1.03, "Cu211–O231": 1.9, "Cu211–N235": 2.06}, "bonded_neighbours_Å": {"N199": "H201 1.02, H203 1.03, Si127 1.73", "H203": "N199 1.03", "Cu211": "O212 1.88, O231 1.90, N235 2.06, N216 2.07", "O231": "C232 1.39, Cu211 1.90", "N235": "C236 1.46, C237 1.47, C234 1.47, Cu211 2.06"}, "bader_charges_e": {"N199": -1.61, "H203": 0.44, "Cu211": 1.07, "O231": -1.17, "N235": -1.04, "sum over the atoms from the gas": 0.01}, "moments_muB": {"cell": 1.0, "Cu211": 0.59}, "gap_eV": {"r²SCAN+rVV10": 1.75, "HSE06-D3(BJ)": 3.75}, "dipole_e_Å": 1.17}, {"state": "the saddle", "is": "a saddle", "energy_eV": -0.57, "lengths_Å": {"H203–O231": 1.09, "Cu211–N199": 2.14, "N199–H203": 1.5, "Cu211–O231": 2.18, "Cu211–N235": 2.07}, "angles_deg": {"N199–H203–O231": 150, "Cu211–O231–H203": 70, "H203–N199–Cu211": 67, "O231–Cu211–N199": 71, "N235–Cu211–N199": 110}, "imaginary_wavenumber_per_cm": 188, "bonded_neighbours_Å": {"N199": "H201 1.02, Si127 1.71, Cu211 2.14", "H203": "O231 1.09", "Cu211": "O212 1.88, O231 2.18, N235 2.07, N216 2.09, N199 2.14", "O231": "H203 1.09, C232 1.42, Cu211 2.18", "N235": "C237 1.47, C236 1.47, C234 1.47, Cu211 2.07"}, "bader_charges_e": {"N199": -1.74, "H203": 0.58, "Cu211": 1.07, "O231": -1.18, "N235": -1.04}, "moments_muB": {"cell": 1.0, "Cu211": 0.61, "O212": 0.16}, "gap_eV": {"r²SCAN+rVV10": 1.3, "HSE06-D3(BJ)": 2.89}, "dipole_e_Å": 1.5}, {"state": "the path's end", "is": "a minimum", "energy_eV": -0.83, "lengths_Å": {"H203–O231": 0.99, "Cu211–N199": 1.93, "N199–H203": 1.82, "Cu211–O231": 2.91, "Cu211–N235": 2.1}, "bonded_neighbours_Å": {"N199": "H201 1.02, Si127 1.71, Cu211 1.93", "H203": "O231 0.99", "Cu211": "O212 1.86, N199 1.93, N235 2.10, N216 2.13", "O231": "H203 0.99, C232 1.42", "N235": "C237 1.47, C236 1.47, C234 1.47, Cu211 2.10"}, "bader_charges_e": {"N199": -1.71, "H203": 0.6, "Cu211": 1.03, "O231": -1.19, "N235": -1.03}, "moments_muB": {"cell": 1.0, "Cu211": 0.59, "O212": 0.14}, "gap_eV": {"r²SCAN+rVV10": 1.25, "HSE06-D3(BJ)": 2.78}, "dipole_e_Å": 1.23}, {"state": "the surface after the step", "is": "a minimum", "lengths_Å": {"Cu211–N199": 1.88}, "bonded_neighbours_Å": {"N199": "H201 1.01, Si127 1.69, Cu211 1.88", "Cu211": "O212 1.87, N199 1.88, N216 2.06, N133 2.08"}, "bader_charges_e": {"N199": -1.73, "Cu211": 1.04}, "moments_muB": {"cell": 1.0, "Cu211": 0.61, "O212": 0.11}, "gap_eV": {"r²SCAN+rVV10": 1.4, "HSE06-D3(BJ)": 3.24}, "band_edges_from_the_vacuum_eV": {"r²SCAN+rVV10": {"highest_filled": -4.18, "lowest_empty": -2.78}, "HSE06-D3(BJ)": {"highest_filled": -5.06, "lowest_empty": -1.82}}, "dipole_e_Å": 1.05, "other_bonds_since_the_reactants": "N133–Cu211 formed"}, {"state": "the leaving gas", "is": "a molecule of C₅H₁₃NO", "lengths_Å": {"H203–O231": 0.97}, "bonded_neighbours_Å": {"H203": "O231 0.97", "O231": "H203 0.97, C232 1.42", "N235": "C236 1.45, C237 1.45, C234 1.46"}, "bader_charges_e": {"H203": 0.57, "O231": -1.14, "N235": -1.05}, "homo_lumo_gap_eV": {"r²SCAN+rVV10": 5.38, "HSE06-D3(BJ)": 5.8}}], "vibrations_at_its_top": {"method": "r²SCAN+rVV10, harmonic, with imaginary wavenumbers written as negative", "moving_atoms": "C10H26CuN3O2", "zero_point_energy_less_the_reactants_eV": -0.01, "wavenumbers_per_cm": [3458, 3141, 3129, 3125, 3119, 3111, 3098, 3092, 3086, 3084, 3082, 3080, 3078, 3077, 3071, 3015, 3001, 2983, 2969, 2964, 2963, 2959, 2954, 2952, 2806, 1851, 1509, 1506, 1501, 1496, 1496, 1494, 1490, 1486, 1483, 1481, 1477, 1476, 1473, 1469, 1464, 1450, 1442, 1421, 1415, 1397, 1392, 1390, 1366, 1362, 1352, 1332, 1326, 1297, 1290, 1279, 1271, 1211, 1209, 1196, 1189, 1153, 1152, 1121, 1108, 1106, 1100, 1097, 1086, 1047, 1035, 1026, 1012, 1000, 968, 953, 943, 923, 921, 864, 862, 852, 841, 727, 599, 578, 555, 534, 520, 491, 473, 464, 458, 418, 400, 384, 380, 347, 331, 320, 312, 294, 288, 283, 273, 264, 257, 236, 228, 210, 192, 178, 173, 163, 155, 141, 106, 94, 80, 75, 74, 55, 47, 45, 34, -192]}, "positions_Å": {"the saddle": "Si127 14.74 10.88 12.61; N199 14.11 10.25 14.06; H201 13.88 9.27 13.94; H203 14.96 10.08 15.28; Cu211 13.14 10.90 15.85; O212 11.48 11.79 15.74; C213 10.56 11.16 16.58; C214 9.16 11.68 16.31; C215 10.65 9.65 16.35; N216 12.06 9.23 16.49; C217 12.41 9.01 17.91; C218 12.33 7.99 15.74; H219 10.80 11.36 17.64; H220 8.89 11.51 15.27; H221 8.43 11.20 16.96; H222 9.12 12.76 16.51; H223 10.34 9.46 15.32; H224 10.00 9.07 17.02; H225 11.84 8.16 18.32; H226 12.16 9.90 18.49; H227 13.47 8.81 17.98; H228 12.06 8.13 14.69; H229 13.39 7.74 15.82; H230 11.74 7.16 16.14; O231 15.05 10.00 16.36; C232 15.95 10.96 16.89; C233 17.38 10.69 16.47; C234 15.53 12.35 16.43; N235 14.08 12.58 16.60; C236 13.68 13.83 15.93; C237 13.70 12.66 18.02; H238 15.88 10.89 17.98; H239 17.67 9.68 16.77; H240 18.07 11.40 16.92; H241 17.46 10.76 15.38; H242 16.10 13.13 16.95; H243 15.73 12.44 15.36; H244 12.60 13.91 15.98; H245 14.16 14.69 16.43; H246 14.01 13.81 14.89; H247 12.63 12.82 18.08; H248 13.95 11.73 18.53; H249 14.22 13.49 18.51", "the surface after the step": "Si127 14.74 10.84 12.61; N133 11.63 10.24 12.65; N199 14.09 10.14 14.00; H201 14.79 9.83 14.67; Cu211 12.34 10.42 14.60; O212 11.01 11.57 15.23; C213 10.50 11.19 16.47; C214 9.05 11.63 16.60; C215 10.63 9.67 16.62; N216 12.01 9.26 16.27; C217 12.95 9.56 17.34; C218 12.08 7.83 15.93; H219 11.08 11.66 17.29; H220 8.52 11.34 15.69; H221 8.56 11.20 17.48; H222 9.00 12.72 16.69; H223 9.95 9.21 15.89; H224 10.37 9.32 17.63; H225 12.71 8.99 18.25; H226 12.92 10.63 17.57; H227 13.96 9.30 17.02; H228 11.44 7.63 15.07; H229 13.10 7.58 15.65; H230 11.77 7.20 16.78"}}], "rates": {"about": "Rates are by transition-state theory, from each named method's energies on r²SCAN+rVV10's structures, with a value for each temperature. The spread is the range of the methods' logarithms. rev-vdW-DF2 and optB88-vdW are close kin, so their agreement shows little. Gases are ideal, with their translation, rigid rotation, symmetry number and spin. Calculated vibrations are r²SCAN+rVV10's harmonic ones, of the whole molecule and of the surface's light atoms that it engages. A small imaginary one counts as real, and any under 50 cm⁻¹ is raised to that. Every site is taken to cover 0.2 nm², to match the calculated one, to ignore its neighbours and to trap each molecule that strikes it while it's empty. Desorption follows from that by detailed balance. “At once” marks a constant over kT/h, about 10¹³ s⁻¹, where this theory fails and no spread is given. A reaction's rate is how fast an unreacted site is converted for good, if that were its only reaction. A product can fall back until its by-product leaves, or until a further step uses it up, which is assumed to take a second. Only the time that a site spends unreacted is counted, so a rate can exceed that step's. The rate includes the wait for a molecule, so it can't exceed the collisions, and methods that all reach that limit may still differ on the barrier. Tunnelling, other conformers and a weakly bound molecule's free gliding are left out, so the spread isn't the whole error. These are single steps on an ideal face, and not rates of growth.", "celsius": [150, 250, 350, 450], "gas_pressure_Pa": 10, "log10_collisions_with_a_site_per_second": [4.2, 4.1, 4.1, 4.1], "the_whole_molecule": {"vibrations": "calculated", "entropy_of_adsorption_J_per_mol_K_at_250_C_and_1_bar": -203, "desorption": {"log10_prefactor_per_second_at_250_C": 18.6, "arrhenius_activation_energy_eV_at_250_C": {"r²SCAN+rVV10": 1.22, "rev-vdW-DF2": 1.05, "optB88-vdW": 1.37, "HSE06-D3(BJ)": 1.36, "ωB97M-V": 1.33}, "log10_rate_constant_per_second": {"r²SCAN+rVV10": [4.1, 6.8, 8.7, 10.0], "rev-vdW-DF2": [6.0, 8.4, 10.0, 11.2], "optB88-vdW": [2.2, 5.4, 7.5, 9.0], "HSE06-D3(BJ)": [2.4, 5.5, 7.6, 9.1], "ωB97M-V": [2.7, 5.7, 7.8, 9.2], "spread": [3.8, 3.0, 2.5, 2.2]}}, "log10_share_of_sites_taken_if_it_did_not_react": {"r²SCAN+rVV10": [-0.2, -2.7, -4.6, -6.0], "rev-vdW-DF2": [-1.8, -4.3, -5.9, -7.1], "optB88-vdW": [0.0, -1.2, -3.4, -4.9], "HSE06-D3(BJ)": [0.0, -1.4, -3.5, -5.0], "ωB97M-V": [0.0, -1.6, -3.7, -5.2], "spread": [1.8, 3.1, 2.5, 2.2]}}, "reactions": [{"equation": "N–H* + Cu(dmap)₂ → N–Cu(dmap)* + Hdmap", "vibrations": "calculated", "over_its_transition_state_from_the_bound_molecule": {"log10_prefactor_per_second_at_250_C": 11.7, "arrhenius_activation_energy_eV_at_250_C": {"r²SCAN+rVV10": 0.68, "rev-vdW-DF2": 0.7, "optB88-vdW": 0.67, "HSE06-D3(BJ)": 0.66, "ωB97M-V": 0.66}, "log10_rate_constant_per_second": {"r²SCAN+rVV10": [3.6, 5.2, 6.2, 7.0], "rev-vdW-DF2": [3.3, 4.9, 6.0, 6.8], "optB88-vdW": [3.8, 5.3, 6.3, 7.1], "HSE06-D3(BJ)": [3.9, 5.4, 6.4, 7.1], "ωB97M-V": [3.8, 5.3, 6.4, 7.1], "spread": [0.6, 0.5, 0.4, 0.3]}}, "log10_reverse_rate_constant_per_second": {"r²SCAN+rVV10": [10.9, 11.3, 11.5, 11.7], "rev-vdW-DF2": [10.6, 11.0, 11.3, 11.6], "optB88-vdW": [10.4, 10.9, 11.2, 11.5], "HSE06-D3(BJ)": [10.3, 10.8, 11.1, 11.4], "ωB97M-V": [10.2, 10.7, 11.1, 11.3], "spread": [0.7, 0.6, 0.4, 0.4]}, "desorption_of_its_by_product": {"log10_prefactor_per_second_at_250_C": 19.8, "arrhenius_activation_energy_eV_at_250_C": {"r²SCAN+rVV10": 0.93, "rev-vdW-DF2": 0.81, "optB88-vdW": 1.07, "HSE06-D3(BJ)": 0.84, "ωB97M-V": 0.98}, "log10_rate_constant_per_second": {"r²SCAN+rVV10": [8.7, 10.8, 12.3, "at once"], "rev-vdW-DF2": [10.2, 12.0, "at once", "at once"], "optB88-vdW": [7.0, 9.5, 11.1, 12.3], "HSE06-D3(BJ)": [9.8, 11.8, 13.0, "at once"], "ωB97M-V": [8.2, 10.4, 11.9, 13.0], "spread": [3.2, 2.5, null, null]}}, "log10_chance_that_a_colliding_molecule_reacts_before_it_leaves": {"r²SCAN+rVV10": [-2.6, -2.2, -2.6, -3.1], "rev-vdW-DF2": [-3.2, -3.5, -4.0, -4.3], "optB88-vdW": [-1.9, -1.5, -1.5, -2.0], "HSE06-D3(BJ)": [0.0, -0.4, -1.2, -1.9], "ωB97M-V": [-0.9, -0.9, -1.5, -2.1], "spread": [3.2, 3.1, 2.8, 2.4]}, "log10_rate_per_site_per_second": {"r²SCAN+rVV10": [1.2, 1.9, 1.5, 1.0], "rev-vdW-DF2": [1.0, 0.6, 0.1, -0.3], "optB88-vdW": [0.4, 2.6, 2.6, 2.1], "HSE06-D3(BJ)": [3.3, 3.8, 2.9, 2.2], "ωB97M-V": [1.8, 3.2, 2.6, 1.9], "spread": [2.9, 3.2, 2.8, 2.5]}}]}, "run_times": ["placing of the adsorbate's starts, by geometry alone: 16 s on 4 vCPUs (Intel Xeon).", "relaxations with a learned potential, and not DFT, 2 runs (249 atoms): 4 to 86 s each on one shared H100.", "anneals by molecular dynamics, and relaxations with a learned potential, and not DFT, 3 runs (229 to 249 atoms): 60 to 75 s each on one shared H100.", "search for poses with the learned potential PET-MAD-S 1.6.0 and D3 (249 atoms): 3,818 s on 16 vCPUs (Intel Xeon).", "r²SCAN+rVV10 relaxation, with the learned potential PET-MAD choosing the steps, 12 runs (210 to 249 atoms): 72 to 1,893 s each on 16 vCPUs (AMD EPYC, Intel Xeon).", "r²SCAN+rVV10 single point, with a search for lower electronic states, 13 runs (210 to 249 atoms): 88 to 997 s each on 16 vCPUs (AMD EPYC, Intel Xeon).", "r²SCAN+rVV10 relaxation of a molecule in the DFT code, with the learned potential PET-MAD choosing the steps (39 atoms): 122 s on 16 vCPUs (AMD EPYC).", "r²SCAN+rVV10 single point of a molecule in the DFT code, with a search for lower electronic states (39 atoms): 110 s on 16 vCPUs (Intel Xeon).", "search for the step's paths with the learned potential PET-MAD and D3(BJ) (249 atoms): 11,545 s on 16 vCPUs (AMD EPYC).", "first guesses at the step's saddles with the learned potential PET-MAD and D3(BJ) (249 atoms): 1,548 s on 16 vCPUs (AMD EPYC).", "searches for saddles and their ends with a learned potential, and not DFT, 3 runs (249 atoms): 37 to 352 s each on one shared H100.", "turning groups about their bonds, with no energies: 4 s on 4 vCPUs (Intel Xeon).", "checks of the proposed structures with the learned potential PET-MAD and D3(BJ) (249 atoms): 1,033 s on 8 vCPUs (Intel Xeon).", "r²SCAN+rVV10 search for saddles and their ends in the DFT code, with the learned potential PET-MAD choosing the steps, 2 runs (249 atoms): 1,270 to 10,361 s each on 32 vCPUs (AMD EPYC, Intel Xeon).", "r²SCAN+rVV10 relaxation of a molecule in the DFT code, with the learned potential PET-MAD choosing the steps, 2 runs (20 atoms): 45 to 51 s each on 8 vCPUs (AMD EPYC, Intel Xeon).", "r²SCAN+rVV10 single point of a molecule in the DFT code, with a search for lower electronic states, 2 runs (20 atoms): 50 to 55 s each on 8 vCPUs (AMD EPYC, Intel Xeon).", "rev-vdW-DF2 single point of a molecule in the DFT code, with a search for lower electronic states (39 atoms): 110 s on 16 vCPUs (Intel Xeon).", "optB88-vdW single point of a molecule in the DFT code, with a search for lower electronic states (39 atoms): 111 s on 16 vCPUs (Intel Xeon).", "HSE06-D3(BJ) single point of a molecule in the DFT code, with a search for lower electronic states (39 atoms): 179 s on 16 vCPUs (Intel Xeon).", "rev-vdW-DF2 single point of a molecule in the DFT code, with a search for lower electronic states, 2 runs (20 atoms): 55 to 63 s each on 8 vCPUs (AMD EPYC, Intel Xeon).", "optB88-vdW single point of a molecule in the DFT code, with a search for lower electronic states, 2 runs (20 atoms): 55 to 65 s each on 8 vCPUs (AMD EPYC, Intel Xeon).", "HSE06-D3(BJ) single point of a molecule in the DFT code, with a search for lower electronic states, 2 runs (20 atoms): 82 to 87 s each on 8 vCPUs (AMD EPYC, Intel Xeon).", "rev-vdW-DF2 single point, with a search for lower electronic states, 2 runs (210 to 249 atoms): 106 to 431 s each on 16 vCPUs (AMD EPYC, Intel Xeon).", "optB88-vdW single point, with a search for lower electronic states, 2 runs (210 to 249 atoms): 90 to 158 s each on 16 vCPUs (AMD EPYC).", "HSE06-D3(BJ) single point, with a search for lower electronic states (210 atoms): 19 s on one H100.", "rev-vdW-DF2 single points on 4 structures in the DFT code, with a search for lower electronic states, 2 runs (249 atoms): 1,392 to 1,466 s each on 16 vCPUs (Intel Xeon).", "optB88-vdW single points on 4 structures in the DFT code, with a search for lower electronic states, 2 runs (249 atoms): 1,013 to 3,555 s each on 16 vCPUs (Intel Xeon).", "HSE06-D3(BJ) single points on 4 structures in the DFT code, with a search for lower electronic states, 2 runs (249 atoms): 1,195 to 1,601 s each on 32 vCPUs (AMD EPYC).", "ωB97M-V single point of a molecule in the DFT code, with a search for lower electronic states (39 atoms): 349 s on 16 vCPUs (Intel Xeon).", "ωB97M-V single point of a molecule in the DFT code, with a search for lower electronic states (20 atoms): 159 s on 8 vCPUs (Intel Xeon).", "ωB97M-V single point, with a search for lower electronic states (210 atoms): 53 s on one H200.", "ωB97M-V single points on 4 structures in the DFT code, with a search for lower electronic states (249 atoms): 10,235 s on 32 vCPUs (Intel Xeon).", "r²SCAN+rVV10 force constants by finite differences in the DFT code, 15 runs (39 to 249 atoms): 268 to 9,820 s each on 16 vCPUs (AMD EPYC, Intel Xeon).", "HSE06-D3(BJ) single point, with a search for lower electronic states (249 atoms): 315 s on 32 vCPUs (AMD EPYC).", "ωB97M-V single point, with a search for lower electronic states (249 atoms): 3,306 s on 32 vCPUs (Intel Xeon).", "r²SCAN+rVV10 force constants by finite differences in the DFT code (20 atoms): 1,216 s on 8 vCPUs (Intel Xeon)."]}